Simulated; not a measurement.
{"material": "amorphous B₀.₉Mg₀.₁O₀.₈₈N₀.₃₈ on Ge", "family": "amorphous insulators on silicon, germanium and other cubic channels", "design": {"channel": "Ge", "host": "B", "guest": "Mg", "share": 0.1, "nitrogen": 0.3}, "what": "band alignment of amorphous B₀.₉Mg₀.₁O₀.₈₈N₀.₃₈ and Ge(001), as the mean of 10 stacks", "method": "A stack is periodic, with two abrupt interfaces on Ge(001), and has no native oxide, interlayer, hydrogen or fixed charge. The insulator has just enough extra anions to take the electrons of the faces' cut bonds. The insulator was melted and quenched between the faces by the learned potential PET-MAD, with every mass set to 25 u, under restraints that keep the channel whole, its back bonds free of anions, the anions apart and the film unpolarised. Then r²SCAN relaxed it for up to about eight steps at one k-point, with the channel's inner planes held, and lined up the two sides by the potentials at their atoms. The insulator's edges are medians over 6 cells of the glass alone, which PET-MAD quenched and r²SCAN relaxed. They are from PBE0 with 1/ε∞ of exact exchange, in one snapshot of PET-MAD's zero-point and 300 K vibrations. The channel's edges are HSE06's at r²SCAN's lattice, with the valence edge raised as spin–orbit coupling raises r²SCAN's. The code is our DFT code, but for the channel's lattice and spin–orbit shift and the glass's ε∞, which are VASP's. The optical permittivity is from r²SCAN in VASP.", "check_against_measurements": {"summary": "This method failed its check, against internal photoemission from one group on 12 channels and photoemission from seven groups on silicon. Between channels, a change in the insulator's conduction edge over the channel's valence edge was 0.68 eV off (root mean square), where 0.5 was allowed and predicting no change gives 0.70. A change of insulator was 0.69 eV off for electrons, against 0.64, and 0.87 for holes, against 0.92. Without silica, both were about twice as far off as predicting no change. Against internal photoemission, the conduction edges of insulators other than silica lay 0.5 eV too low on silicon, on average, and 0.5 eV too high on germanium. Barriers for holes were 0.7 eV too high on average, and Al₂O₃'s and HfO₂'s on silicon 0.9 to 2.3 eV too high. Nine of the alloy channels weren't compared, SiGe among them. The channel's gap, which the barrier for electrons subtracts, is unchecked, as are the density, the permittivity and the bonds.", "properties": {}}, "caveats": ["The potential feels no long-range field, and it sets where the ions near the interface end up, and so the interface's dipole. Melting eight pairs again in r²SCAN moved their mean barriers by up to 0.7 eV, and the standard errors leave that out.", "A stack has a gap if r²SCAN gives it over 0.3 eV at its one k-point. The others are averaged in, and the mean is unsound if they are the majority.", "By our own rule, a cell is partly crystallised if its cations' strongest Bragg peak is over half a perfect crystal's. Glassy ones have 0.15 to 0.4 of it, and some lie between.", "The hybrid's gaps of these glasses can miss those of real films by about 2 eV either way. Silica's is 9.9 eV against a measured 8.9 (Afanas'ev and Stesmans, 2000)."], "percent_of_stacks_with_a_gap": 0.0, "channel_gap_ev": 0.618, "values": {"electron_barrier_ev": null, "hole_barrier_ev": null, "insulator_gap_ev": 7.304, "density_g_cm3": 1.79, "optical_permittivity": 2.338}, "standard_errors_of_sampling": {"electron_barrier_ev": 0.173, "hole_barrier_ev": 0.25, "insulator_gap_ev": 0.317, "density_g_cm3": 0.016, "optical_permittivity": 0.011}, "standard_deviation_between_stacks_ev": 0.217, "with_the_glass_edges_from": {"r2scan": {"electron_barrier_ev": null, "hole_barrier_ev": null}, "hse06": {"electron_barrier_ev": null, "hole_barrier_ev": null}, "dielectric_dependent_pbe0_at_rest": {"electron_barrier_ev": null, "hole_barrier_ev": null}}, "partly_crystallised_but_counted_with_the_rest": {"stacks": "0 of 10", "cells_of_the_glass": "0 of 6"}, "definitions": "The barrier for holes is the channel's valence edge less the insulator's, and that for electrons is the insulator's conduction edge less the channel's. By our own rule, the glass's valence edge passes over one filled level for every 20 anions, which in oxides usually puts it 0.2 to 0.7 eV under the highest, and with nitrogen can put it further. Its conduction edge passes over up to as many empty levels that are spread over fewer than ten atoms.", "notes_on_the_results": {"why_null": "Most of this design's stacks have no gap, so charge can cross their interfaces and pin the line-up. The mean barriers are left null, as are those of each stack with no gap."}, "run_times": ["r²SCAN and HSE06 on the channel's crystal in our DFT code (8 atoms): 44 s on 16 vCPUs (Intel Xeon).", "melt, quench and vibrations of the glass with PET-MAD, 6 runs (138 atoms): 2,849 to 3,872 s each on 4 vCPUs (AMD EPYC).", "r²SCAN relaxation of the glass in our DFT code, 6 runs (138 atoms): 164 to 1,319 s each on 16 vCPUs (AMD EPYC, Intel Xeon).", "levels of the glass in our DFT code, once with HSE06 and twice with dielectric-dependent PBE0, 6 runs (138 atoms): 234 to 450 s each on 16 vCPUs (AMD EPYC).", "melt and quench of the insulator on the channel with PET-MAD, 10 runs (276 atoms): 718 to 1,959 s each on 16 vCPUs (AMD EPYC, Intel Xeon).", "r²SCAN relaxation of the stack in our DFT code, 10 runs (276 atoms): 259 to 540 s each on 16 vCPUs (AMD EPYC, Intel Xeon)."]}